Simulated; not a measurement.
{"material": "amorphous Zr₃₉Hf₃₅Ti₁₇La₉ oxide", "nominal_atomic_percent": {"Hf": 11.84, "La": 3.05, "O": 66.16, "Ti": 5.75, "Zr": 13.2}, "how_its_cells_were_made": "The learned potential PET-MAD-S 1.6 cooled 6 melts of about 100 atoms (starting temperature 4200 to 4500 K) at 92 to 99 K/ps, with its pressure corrected to DFT's, to 45% of their starting temperature, and then to 300 K in a few ps. VASP, in r²SCAN+rVV10 without spin, then relaxed each glass's atoms and volume at 0 K. Springs kept the hot anions from pairing. So fast a quench leaves more disorder than a real glass has, and the composition may really crystallise or unmix.", "cell": "Number 1 of 6. One cell's values scatter about the glass's.", "atoms_in_the_cell": {"Hf": 12, "La": 2, "O": 65, "Ti": 6, "Zr": 13}, "structure": {"method": "A learned potential's quench, last relaxed in r²SCAN+rVV10 by our DFT code.", "cubic_cell_side_angstrom": 10.679, "positions_angstrom": {"Hf": [[3.28, 8.8, 3.03], [3.17, 0.74, 10.06], [1.23, 9.04, 0.32], [9.83, 1.65, 6.34], [7.17, 0.85, 4.65], [6.58, 8.22, 2.78], [4.82, 3.48, 4.8], [9.89, 5.28, 6.25], [7.89, 9.95, 7.58], [8.94, 10.04, 1.76], [1.33, 0.86, 3.35], [4.18, 3.72, 9.54]], "La": [[10.6, 7.28, 3.51], [10.34, 2.15, 9.88]], "O": [[0.19, 2.4, 2.51], [2.13, 4.77, 7.61], [5.51, 4.54, 8.22], [3.03, 0.04, 2.39], [1.05, 1.1, 5.36], [7.35, 10.48, 2.98], [3.57, 10.13, 6.28], [4.35, 10.42, 8.72], [0.09, 10.32, 2.32], [8.74, 2.12, 4.49], [0.21, 10.01, 7.18], [6.86, 10.28, 9.32], [5.27, 7.31, 9.76], [6.85, 4.07, 3.94], [1.25, 0.42, 10.36], [6.17, 10.52, 6.28], [1.16, 7.47, 9.81], [7.66, 6.24, 9.47], [5.74, 2.11, 8.86], [8.54, 1.24, 8.03], [8.94, 5.45, 4.44], [6.6, 7.43, 4.68], [1.47, 3.87, 0.1], [5.14, 0.38, 0.58], [0.57, 2.19, 7.74], [7.63, 5.53, 6.78], [5.34, 5.26, 5.63], [5.5, 4.52, 0.32], [0.89, 6.07, 5.28], [9.01, 8.55, 8.55], [9.84, 9.04, 0.24], [0.16, 3.54, 5.39], [3.34, 5.49, 9.86], [0.3, 5.01, 2.71], [8.35, 4.19, 1.67], [1.71, 8.08, 1.98], [3.66, 2.45, 0.44], [7.85, 3.26, 9.81], [4.66, 3.75, 2.77], [8.69, 0.92, 0.49], [9.05, 3.52, 7.02], [3.0, 5.68, 1.91], [3.67, 2.18, 5.96], [2.96, 4.38, 5.07], [6.28, 2.44, 6.25], [3.17, 9.38, 10.56], [2.67, 2.37, 3.09], [3.19, 2.16, 8.51], [8.66, 10.64, 5.8], [5.16, 9.36, 3.85], [8.62, 8.27, 2.85], [1.65, 9.49, 4.29], [6.41, 2.35, 1.54], [3.53, 7.53, 4.6], [6.22, 6.18, 2.16], [10.06, 4.56, 9.76], [10.58, 6.21, 7.91], [4.73, 8.23, 1.59], [9.28, 6.57, 0.65], [1.71, 8.07, 6.74], [4.3, 7.19, 7.09], [7.21, 8.7, 0.7], [5.36, 1.56, 4.03], [9.64, 7.64, 5.97], [6.62, 8.29, 7.25]], "Ti": [[10.54, 8.07, 7.39], [1.74, 9.81, 6.11], [7.02, 5.67, 5.0], [8.57, 5.0, 10.59], [8.51, 7.83, 10.3], [6.37, 4.19, 2.08]], "Zr": [[1.91, 3.05, 6.45], [1.25, 5.53, 9.4], [4.77, 1.08, 7.22], [5.07, 8.66, 5.82], [4.49, 1.62, 2.22], [2.78, 6.21, 5.95], [6.01, 6.51, 8.02], [9.52, 3.69, 3.32], [1.9, 4.02, 2.04], [4.49, 6.26, 0.81], [6.91, 1.45, 10.45], [5.26, 9.25, 10.25], [7.23, 3.38, 7.8]]}}, "density": {"method": "The volume that VASP's r²SCAN+rVV10 gave after the learned potential's quench.", "known_error": "It was 4% from the measured density (root mean square) in 45 oxide glasses and dense films.", "g_per_cm3": 6.73}, "thermal_conductivity": {"method": "Calculated by the harmonic theory of Allen and Feldman, in r²SCAN+rVV10 without spin, by our plane-wave PAW DFT code. That relaxed the cell's atoms again at its volume, to 0.003 eV/Å, and found its force constants by perturbation theory, at 500 eV and Γ. They were interpolated to 4×4×4 wavevectors, with the long-ranged forces of the Born charges. A mode's diffusivity sums its couplings to the others by the heat flux, and we gave that sum's delta function a Gaussian's standard deviation of 1.2 meV, which is four spacings of the lower half of the modes. The modes have Bose–Einstein statistics, and the structure is frozen at every temperature. Anharmonicity, the long free paths of sound waves, any electrons' heat and a film's interfaces are left out.", "known_error": "It usually reads low, and it failed its check on films. For about 55 bulk oxide glasses at room temperature, it gave a median 0.8 of the measured value, and 0.65 to 1.1 for eight in ten. About a quarter of those were measured as diffusivities, which we multiplied by our own heat capacities. For 19 oxide and nitride films the median was 0.8 too, but that range was 0.5 to 1.6, and it predicted the changes between one laboratory's films no better than assuming none. In–Zn and In–Ga–Zn oxides read 0.45 to 0.75, and no oxide of Hf or Zr could be checked. Other temperatures are nearly unchecked, and the cold values can be much lower still, as Si₃N₄'s was at 100 K.", "at_300_k_w_per_m_k": 0.915, "along_x_y_and_z_at_300_k_w_per_m_k": [0.944, 0.968, 0.831], "by_temperature_w_per_m_k": {"100 K": 0.442, "150 K": 0.621, "200 K": 0.754, "250 K": 0.848, "300 K": 0.915, "400 K": 0.998, "500 K": 1.04, "600 K": 1.07}}, "dielectric_response": {"method": "Perturbation theory in r²SCAN+rVV10 by our DFT code, on a shifted 2×2×2 mesh, with the ions' part from the harmonic modes at Γ. One soft mode can dominate that part in a cell.", "known_error": "These weren't themselves checked against measurements. In 356 oxide cells both constants were a median 2% above those of a method in VASP, whose static constant erred by about 25% against measured oxides. That one was 1.6 to 1.8 times too high for five of nine films with much La or Zr, and only 0.4 to 0.6 of the four highest measured constants, those of Nb₂O₅, SrTa₂O₆, LaLuO₃ and a bismuth borate.", "electronic_dielectric_constant": 4.62, "static_dielectric_constant": 22.6, "mean_born_charges_e": {"Hf": 5.06, "La": 4.47, "O": -2.55, "Ti": 4.66, "Zr": 5.22}}, "run_times": ["r²SCAN+rVV10 relaxation, perturbation theory with a field and Allen–Feldman sums in our DFT code (98 atoms): 647 s on 16 vCPUs (AMD EPYC)."]}